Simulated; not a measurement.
{"formula": "IrSb3", "space_group": "Im-3", "property": "relaxed structure and ground state", "method": {"name": "BLYP", "program": "dft", "in_general": "The crystal is relaxed with density functional theory in a plane-wave PAW code, using BLYP, a GGA functional, with spin. DFT starts from a learned potential's guess (PET-MAD or PET-OMat) where that lies near the starting structure, and from the starting structure too where the guess goes far. A few collinear magnetic orders are tried wherever a moment survives, and the relaxation keeps the starting symmetry unless such an order lowers it. All this is at 0 K, for perfectly ordered crystals, without zero-point energy, spin–orbit coupling, a Hubbard U or long-range dispersion forces."}, "structure": {"cell": {"a": 9.585}, "sites": [["Ir", "8c", 0.25, 0.25, 0.25], ["Sb", "24g", 0, 0.1533, 0.3394]], "relaxed_in": "BLYP", "starting_structure": "a measured one from the Crystallography Open Database", "before_relaxation": {"space_group": "Im-3", "cell": {"a": 9.249}, "sites": [["Ir", "8c", 0.25, 0.25, 0.25], ["Sb", "24g", 0, 0.157, 0.343]]}}, "values": {"volume_Å3_per_atom": 27.52, "density_g_per_cm3": 8.41, "formation_energy_eV_per_atom": -0.255, "band_gap_eV": 0.0, "magnetic_order": "none"}, "measured": ["Measured at an unlisted temperature: a = 9.249 Å (Kjekshus and Pedersen, Acta Crystallographica 14, 1065, 1961; COD 2310426). The relaxed volume is 11.3% larger. In the measured cell, the relaxed fractional coordinates put every atom within 0.05 Å of its measured place."], "notes_on_the_results": {"notes": ["Relaxed IrSb₃: space group Im-3, 16 atoms in the primitive cell, 27.52 Å³ per atom, 8.41 g/cm³", "Neighbours: Ir has 6 Sb at 2.71 Å [octahedron, angles 85 to 95°]. Sb has 2 Ir at 2.71 Å and 2 Sb at 2.94 and 3.08 Å.", "Formation energy: −0.255 eV per atom, from fcc Ir (space group Fm-3m) and rhombohedral Sb (space group R-3m).", "Magnetism: no moments survive from a start with parallel spins.", "Band gap (BLYP): none, or under 0.05 eV, as the valence and conduction bands touch or nearly do. They are at most 0.01 eV apart, and the search goes no further. The density of states at the Fermi level, averaged over about 0.1 eV, is under 0.02 per eV per atom."]}, "run_times": {"this_calculation": ["BLYP single point, 4 runs (16 atoms): from 6 s (3×3×3 k-mesh, spin-polarised) to 12 s (6×6×6 k-mesh) on 4 vCPUs (AMD EPYC), summing to 34 s.", "BLYP relaxation (16 atoms, 5×5×5 k-mesh, 7 steps): 12 s on 16 vCPUs (AMD EPYC).", "BLYP single point with band energies, 2 runs (16 atoms, 5×5×5 k-mesh): 8 s (bands at 2 k-points) and 17 s (bands at 35 k-points) on 4 vCPUs (AMD EPYC).", "BLYP single point with band energies (16 atoms, 5×5×5 k-mesh, bands at 133 k-points): 17 s on 16 vCPUs (AMD EPYC).", "Together these used 12 vCPU-minutes."]}}